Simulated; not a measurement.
{"formula": "LaHBrF", "space_group": "R-3m", "property": "band gap", "method": {"name": "HSE06, without phonons or spin–orbit coupling, but for the values that name the coupling", "program": "dft"}, "notes": ["Coordinates of k are in the reciprocal axes of the conventional cell."], "structure": {"cell": {"a": 4.049, "c": 32.221}, "sites": [["La", "6c", 0, 0, 0.1106], ["H", "6c", 0, 0, 0.4457], ["Br", "6c", 0, 0, 0.2852], ["F", "6c", 0, 0, 0.1874]], "relaxed_in": "r²SCAN+rVV10", "starting_structure": "a calculated one, made by putting other elements into a structure from the Materials Project or the Crystallography Open Database and relaxing it with the learned potential PET-OMat"}, "values": {"band_gap_eV": 5.2, "gap_type": "indirect", "valence_top_at": "Γ", "conduction_bottom_at": "zone-boundary point k = (0, 0.5, 1)", "least_direct_gap_eV": 5.66, "least_direct_gap_at": "zone-boundary point k = (0, 0.5, 1)", "band_gap_with_spin_orbit_eV": 5.16}, "ground_state": {"method": "r²SCAN+rVV10", "program": "dft", "energy_above_hull_meV_per_atom": 19, "band_gap_eV": 4.13, "magnetic_order": "none"}, "notes_on_the_results": {"notes": ["The gap with spin–orbit coupling is HSE06's, less the 0.04 eV that the coupling takes from the gap in r²SCAN on this structure."], "on_the_method": {"known_error": "In our tests on ten ionic halides to which it gave 4 to 6 eV, HSE06 was 1.1 to 2.6 eV narrower than the measured band gap."}}, "run_times": {"this_property": ["HSE06 single point with band energies, 2 runs (8 atoms, 49 k-points): 9 s (bands at 1 k-point) and 14 s (bands at 5 k-points) on 16 vCPUs (Intel Xeon).", "r²SCAN single point, 2 runs (8 atoms): 8 s (100 k-points) and 16 s (338 k-points) on 4 vCPUs (Intel Xeon).", "r²SCAN single point with band energies, 2 runs (8 atoms, 100 k-points): 6 s (bands at 9 k-points) and 16 s (bands at 60 k-points) on 4 vCPUs (Intel Xeon).", "r²SCAN+SOC single point with band energies (8 atoms, 100 k-points, with a search for the band edges over many further k-points): 14 s on 16 vCPUs (Intel Xeon).", "Together these used 13 vCPU-minutes.", "Of these, the runs added for a study of the band edges with spin–orbit coupling (methods run: r²SCAN, r²SCAN+SOC) used 6.8 vCPU-minutes.", "A calculation may also rest on runs that weren't added for it."]}}